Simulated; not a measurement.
{"formula": "YCo2In", "space_group": "Pmma", "property": "surface energy and work function", "of": {"face": "(1 0 0)", "termination": "half a plane of Co, with YCoIn at 1.25 Å beneath it as cut"}, "method": {"name": "r²SCAN on a slab", "program": "dft", "known_error": "In our r²SCAN tests on four faces of Fe and Ni, work functions were 0.25 to 1.0 eV too low, and Fe's mean surface energy matched measurement; other magnets' are untested."}, "notes": ["The slab was started in the crystal's magnetic order, and no other was tried at the face.", "The surface stress is rough: in our test on one face of a metal, it went from 0.8 to 1.9 N/m with the mesh and the thickness.", "The moments are sizes, for each element's outermost atoms, however deep those lie. Each is within a sphere whose radius is about 0.4 of its atom's shortest bond, so a change in that bond at the face changes the value by that alone.", "The cut leaves half of one plane on each side, and a face that ends in a whole plane can have very different values.", "The cut breaks 13.7 Co–Co (2.43 to 2.76 Å), 13.7 Y–Co (2.92 to 3.17 Å), 13.7 Y–In (3.22 Å), 3.4 Co–In (2.84 Å) and 3.4 In–In (3.31 Å) bonds per nm², for the two new faces together.", "The slab is bare and stoichiometric. A learned potential (PET-OMat) chose its cut and starting positions, from which r²SCAN relaxed it. A reconstruction may have been missed, and no other thickness was tried.", "The remaining notes are on the crystal's structure and ground state.", "r²SCAN puts the magnetic metals Cr, Fe and Co too low in energy beside many of their compounds, so one that has been made can seem unstable, most of all where that element is among its competing phases.", "r²SCAN can give a metal moments that are too large, or that the real one lacks, and can choose the wrong order."], "caution": "The crystal's structure or ground state is in some doubt; see the notes after the results.", "values": {"surface_energy_J_per_m2": 1.46, "work_function_eV": 3.87, "tensile_surface_stress_averaged_over_directions_N_per_m": 2.1, "outer_atoms_move_out_from_slab_middle_A": {"Co": -0.2}, "moment_within_spheres_of_topmost_atoms_μB": {"Co": 2.04}, "their_moment_within_spheres_in_the_crystal_μB": {"Co": 1.92}}, "structure": {"cell": {"a": 4.982, "b": 4, "c": 7.289}, "sites": [["Y", "2e", 0.25, 0, 0.2917], ["Co", "2b", 0, 0.5, 0], ["Co", "2e", 0.25, 0, 0.9179], ["In", "2f", 0.25, 0.5, 0.6494]], "relaxed_in": "r²SCAN", "starting_structure": "a calculated one from the Materials Project", "slab": {"atoms": 48, "thickness_A": 14.9, "surface_cell": {"a": 4.0, "b": 14.58, "gamma": 90.0}}}, "ground_state": {"method": "r²SCAN", "program": "dft", "energy_above_hull_meV_per_atom": 23, "magnetic_order": "antiferromagnetic", "kind_of_order_is_decided_in_this_method": false}, "notes_on_the_results": {"notes": ["Another cut of this face gives 1.47 J/m², as the mean of its two sides.", "The remaining notes are on the crystal's structure and ground state.", "The magnetic order is undecided, since the lowest states are too close to rank with confidence."]}, "run_times": {"this_property": ["The learned potential PET-OMat, first guess at the structure, which DFT may not use (16 atoms): 7 s on 4 vCPUs (Intel Xeon).", "The learned potential PET-OMat, screening and relaxations of candidate slabs, 3 runs (at most 96 atoms): from 45 s (1 face) to 4.0 min (13 faces) on 16 vCPUs, summing to 6.7 min.", "r²SCAN relaxation in a fixed cell, 3 runs (spin-polarised, cell with vacuum): from 47 s (16 atoms, 80 k-points, 4 steps) to 4.4 min (48 atoms, 30 k-points, 7 steps) on 16 vCPUs (AMD EPYC), summing to 9.0 min.", "r²SCAN relaxation in a fixed cell (48 atoms, 30 k-points, spin-polarised, cell with vacuum, 9 steps): 18 s on one H100 GPU.", "r²SCAN single point, 5 runs (spin-polarised): from 54 s (16 atoms, 154 k-points, cell with vacuum) to 5.5 min (48 atoms, 56 k-points, cell with vacuum) on 16 vCPUs (AMD EPYC), summing to 16 min.", "r²SCAN single point (16 atoms, 770 k-points, spin-polarised): 4 s on one H100 GPU.", "r²SCAN single point (16 atoms, 896 k-points, spin-polarised): 1.9 min on 4 vCPUs (Intel Xeon 6975P-C).", "Together these used 8.6 vCPU-hours and 23 s of an H100.", "These runs were for 4 cuts of its faces together."]}}